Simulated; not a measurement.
{"formula": "Pa2O4S", "space_group": "R-3m", "property": "Bader charges", "method": {"name": "r²SCAN, with Bader's analysis of the density", "program": "our DFT code", "known_error": "In our tests on over 100 crystals, our DFT code's and VASP's mean charges of an element differed by 0.01 e in the median, and by about 0.3 e at most, in perchlorates, where our DFT code's match a calculation with all the electrons."}, "notes": ["A Bader charge is not an oxidation state: in a salt it's usually smaller, and in an alloy it also counts how the atoms share the space.", "Our own script averages the atoms' charges, and gives any maximum of the density on a bond between two like atoms of a non-metal or metalloid to those atoms.", "The values leave out spin–orbit coupling.", "The remaining notes are on the crystal's structure and ground state.", "Few compounds of Pa have been made, so a missing competing phase is likelier than usual.", "Where empty 5f levels set the gap, that in r²SCAN can be far narrower than a hybrid functional's, and we haven't tested it against measurement.", "With spin–orbit coupling a gap in r²SCAN is usually too narrow, so it needn't be nearer the real one than the gap without."], "caution": "The crystal's structure or ground state is in some doubt; see the notes after the results.", "structure": {"cell": {"a": 3.856, "c": 22.373}, "sites": [["Pa", "6c", 0, 0, 0.2369], ["O", "6c", 0, 0, 0.1385], ["O", "6c", 0, 0, 0.4234], ["S", "3a", 0, 0, 0]], "relaxed_in": "r²SCAN", "starting_structure": "a calculated one from the Alexandria database"}, "values": {"mean_charges_e": {"Pa": 2.92, "O": -1.19, "S": -1.1}, "mean_basin_volumes_Å3": {"Pa": 15.3, "O": 10.3, "S": 24.2}}, "ground_state": {"method": "r²SCAN", "program": "our DFT code", "energy_above_hull_meV_per_atom": 17, "magnetic_order": "none"}, "notes_on_the_results": {"notes": ["The remaining notes are on the crystal's structure and ground state.", "The crystal lies 17 meV per atom above another structure of this formula, one from our own calculations in space group Cmmm."]}, "run_times": {"this_property": ["Our DFT code, r²SCAN single point with Bader charges (7 atoms, 400 k-points): 19 s on 4 vCPUs (Intel Xeon)."]}}